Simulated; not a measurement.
{"formula": "Gd(NO3)(OH)2", "space_group": "P2_1", "property": "the gap in a hybrid made for molecules, with unscreened exchange at long range", "method": {"name": "a long-range corrected hybrid, starting from the crystal as relaxed in r²SCAN+rVV10", "program": "dft", "settings": {"hybrid": "LC-wPBE"}, "run_in": "LC-ωPBE", "as_run": ["The DFT code calculated the crystal as relaxed in r²SCAN+rVV10, with no atom moved and in its magnetic order, in LC-ωPBE, which has no exact exchange at short range and 100% at long range, on PBE."], "in_general": "CAM-B3LYP (Yanai et al., 2004) and LC-ωPBE (Vydrov and Scuseria, 2006) lack a crystal's screening. Spin–orbit coupling and zero-point motion are left out. Allowing for those, in our tests CAM-B3LYP's gaps were 1 to 3 eV too wide in semiconductors and main-group oxides, and LC-ωPBE's 4 to 5, reaching 5 and 7 with partly filled d shells. CAM-B3LYP was within about 1 eV in alkali halides and alkaline-earth fluorides. The DFT code gives the levels and the moments. Our own scripts find the band edges, taking levels between the k-mesh's points from a like hybrid of shorter range."}, "notes": ["The DFT code calculated the crystal as relaxed in r²SCAN+rVV10, with no atom moved and in its magnetic order, in LC-ωPBE, which has no exact exchange at short range and 100% at long range, on PBE."], "values": {"band_gap_by_LC-ωPBE_in_eV": 11.37}, "structure": {"cell": {"a": 6.245, "b": 3.71, "c": 7.663, "beta": 97}, "sites": [["Gd", "2a", 0.2362, 0, 0.4059], ["N", "2a", 0.28, 0.3772, 0.0686], ["H", "2a", 0.0999, 0.9968, 0.7613], ["H", "2a", 0.3337, 0.4795, 0.6909], ["O", "2a", 0.0229, 0.0049, 0.6437], ["O", "2a", 0.1546, 0.115, 0.0773], ["O", "2a", 0.3138, 0.5116, 0.9296], ["O", "2a", 0.3742, 0.4974, 0.2146], ["O", "2a", 0.3766, 0.4942, 0.574]], "relaxed_in": "r²SCAN+rVV10", "starting_structure": "a measured one from the Crystallography Open Database"}, "notes_on_the_results": {"notes": ["Band gap (LC-ωPBE): 11.37 eV, indirect. The least direct gap is 11.40 eV. That is in the zone of the magnetic cell, which is twice as large as the crystal's primitive cell and folds its bands. The nitrate ion also absorbs light near 4.1 eV, by an excitation within the ion, which a band gap leaves out (in water at 303 nm: Holliman et al., 2017, Sci. Rep. 7, 11105). r²SCAN+rVV10's own gap is 4.11 eV, and direct.", "Moments in LC-ωPBE: Gd 6.87 (6.89 before) μB, with a net moment of 0.00 μB per formula unit."]}, "run_times": {"this_calculation": ["LC-ωPBE single point (36 atoms, 16 k-points, spin-polarised): 5.7 min on 16 vCPUs (Intel Xeon).", "The DFT code, double-range-separated hybrid single point with band energies (36 atoms, 16 k-points, bands at 9 k-points, spin-polarised): 8.8 min on 16 vCPUs (AMD EPYC).", "Together these used 3.8 vCPU-hours."]}}